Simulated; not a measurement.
{"formula": "Ir11Zn6B5", "space_group": "Pmm2", "property": "Mössbauer parameters", "of": {"nucleus": "193Ir"}, "method": {"name": "r²SCAN", "program": "dft", "known_error": "These runs use's own PAW data, which differ from the ground state's."}, "notes": ["Spin–orbit coupling is left out, which can move the gradients at and beside Ir. In our tests it moved some heavy elements' by next to nothing, and Bi's in Bi₂Se₃ by over half."], "caution": "Some of these results are doubtful; see the notes after them.", "values": {"sites": {"Ir1": {"isomer_shift_mm_per_s": -0.14, "quadrupole_splitting_mm_per_s": 0.75, "Vzz_1e21_V_per_m2": 4.67, "asymmetry": 0.49, "Vzz_axis": "along b"}, "Ir2": {"isomer_shift_mm_per_s": -0.33, "quadrupole_splitting_mm_per_s": null}, "Ir3": {"isomer_shift_mm_per_s": -0.59, "quadrupole_splitting_mm_per_s": 2.64, "Vzz_1e21_V_per_m2": 16.9, "asymmetry": 0.26, "Vzz_axis": "along c"}, "Ir4": {"isomer_shift_mm_per_s": -0.69, "quadrupole_splitting_mm_per_s": 1.76, "Vzz_1e21_V_per_m2": 11.1, "asymmetry": 0.44, "Vzz_axis": "at 80° to its shortest bond (to B)"}, "Ir5": {"isomer_shift_mm_per_s": -0.69, "quadrupole_splitting_mm_per_s": 2.55, "Vzz_1e21_V_per_m2": 15.3, "asymmetry": 0.71, "Vzz_axis": "along b"}, "Ir6": {"isomer_shift_mm_per_s": -0.8, "quadrupole_splitting_mm_per_s": 1.65, "Vzz_1e21_V_per_m2": 10.2, "asymmetry": 0.54, "Vzz_axis": "at 60° to its shortest bond (to B)"}}, "mean_isomer_shift_mm_per_s": -0.57}, "structure": {"cell": {"a": 2.871, "b": 11.275, "c": 8.436}, "sites": [["Ir", "1a", 0, 0, 0], ["Ir", "2g", 0, 0.1204, 0.2742], ["Ir", "2g", 0, 0.1207, 0.7038], ["Ir", "2g", 0, 0.319, 0.5016], ["Ir", "2g", 0, 0.35, 0.8337], ["Ir", "2g", 0, 0.3594, 0.1783], ["Zn", "1c", 0.5, 0, 0.4842], ["Zn", "1d", 0.5, 0.5, 0.0006], ["Zn", "1d", 0.5, 0.5, 0.3601], ["Zn", "1d", 0.5, 0.5, 0.6578], ["Zn", "2h", 0.5, 0.2007, 0.0149], ["B", "1c", 0.5, 0, 0.8198], ["B", "2h", 0.5, 0.2562, 0.3157], ["B", "2h", 0.5, 0.2662, 0.6843]], "relaxed_in": "r²SCAN", "starting_structure": "a calculated one from the Materials Project"}, "ground_state": {"method": "r²SCAN", "program": "dft", "energy_above_hull_meV_per_atom": 0, "magnetic_order": "none"}, "notes_on_the_results": {"notes": ["The parameters are for atoms at rest. Velocities are for the γ ray of 73 keV. The splitting has the sign of eQVzz, for the ground level's tabulated quadrupole moment Q of +751 mb (Stone, IAEA, INDC(NDS)-0833, 2021). A site's number counts its element's sites in the structure's order.", "At Ir1, a coarser mesh of k-points changes the quadrupole splitting by 0.10 mm/s.", "At Ir2 the quadrupole splitting comes out as 2.31 mm/s in size. That isn't given as a value, since a coarser mesh of k-points changes it by 0.52 mm/s.", "At Ir6, a coarser mesh of k-points changes the quadrupole splitting by 0.14 mm/s.", "By Löwdin's projections in the DFT code, Ir3's d orbitals hold 7.96 electrons, and dxy + dx²−y² − (dxz + dyz)/2 − dz² is −0.31, with z along the axis of Vzz; Ir4's d orbitals hold 8.01 electrons, and dxy + dx²−y² − (dxz + dyz)/2 − dz² is −0.35, with z along the axis of Vzz; Ir5's d orbitals hold 8.22 electrons, and dxy + dx²−y² − (dxz + dyz)/2 − dz² is −0.15, with z along the axis of Vzz. These counts move charge from anions to cations, so they compare only between sites with like neighbours, and to about 0.03 electron. A positive imbalance makes Vzz more positive, but uneven p orbitals, which aren't counted, often outweigh it.", "The isomer shift is against Ir metal, from the density at the nucleus by a straight line that is fitted to the measured shifts of 7 sites. So few sites make the known error itself unsure, and five of them are complex ions, which we calculated in salts of our own choice."]}, "run_times": {"this_property": ["r²SCAN single point with electric field gradients (22 atoms, 660 k-points): 4.5 min on 4 vCPUs (Intel Xeon).", "r²SCAN single point with electric field gradients on a coarser k-mesh as a check (22 atoms, 360 k-points): 4.0 min on 4 vCPUs (Intel Xeon).", "r²SCAN single point (22 atoms, 360 k-points): 1.7 min on 16 vCPUs (Intel Xeon).", "Together these used 61 vCPU-minutes."]}}